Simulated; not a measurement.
{"formula": "Rb2CdCl4", "space_group": "I4/mmm", "property": "point defect", "of": {"defect": "Tm on Cd's site"}, "method": {"name": "DD-RSH-CAM supercell at one k-point, with the atoms held where r²SCAN+rVV10 left them after a search in PBEsol, and corrected for its size, with the 4f electrons of Tm held in the core, as many as Tm³⁺ has", "program": "VASP 6.6.1, with our DFT code for the band gap and the permittivities, and pydefect 0.10.1 for the correction", "known_error": "This sort of defect wasn't checked systematically, but donors' levels deeper than 0.1 eV were 0.4 eV from measured ones on average, and anion vacancies' 0.2 eV; any level at which the 4f shell of Tm gains or loses an electron is missing, and so is any charge that needs one."}, "notes": ["Charges from +1 to −1 were calculated, in a supercell of 56 atoms whose images lie 10.3 Å apart. There, at one mean-value k-point, away from Γ, VASP relaxed nine defect structures with PBEsol, and then, with r²SCAN+rVV10, the best at each charge that the defect held. A relaxation stops, often at its first step in the second functional, once it is predicted to gain under 4 meV more in the first or 8 meV in the second, and that gain is counted. One that runs out of steps may have up to 50 meV left. The size correction (after Kumagai and Oba) uses a static permittivity of 5.1 to 11.2 by axis.", "Only the nearest neighbours are listed, so longer bonds may be left out.", "The remaining notes are on the crystal's structure and ground state.", "The gap of a halide in r²SCAN+rVV10 is typically 25 to 35% too narrow, by our tests."], "caution": "Some of these results are doubtful; see the notes after them.", "values": {"host_band_gap_eV": 6.98, "stable_charges": [1, 0], "further_charges_may_be_stable": true, "transition_levels": [{"charges": "+1/0", "above_valence_band_eV": 6.11, "below_conduction_band_eV": 0.87}]}, "structure": {"cell": {"a": 5.17, "c": 16.116}, "sites": [["Rb", "4e", 0, 0, 0.3605], ["Cd", "2a", 0, 0, 0], ["Cl", "4c", 0, 0.5, 0], ["Cl", "4e", 0, 0, 0.1613]], "relaxed_in": "r²SCAN+rVV10", "starting_structure": "a calculated one from the Materials Project"}, "ground_state": {"method": "r²SCAN+rVV10", "program": "our DFT code", "energy_above_hull_meV_per_atom": 16, "magnetic_order": "none"}, "notes_on_the_results": {"notes": ["VASP then ran DD-RSH-CAM on three of the defect's structures and on the perfect cell, with the atoms held. Those are the states that were stable in r²SCAN or might become so, and the hybrid hasn't tested any other charge. The valence-band top is the perfect cell's highest level, moved by r²SCAN's step from its k-point to the true top, and the gap of 7.0 eV is DD-RSH-CAM's by our DFT code. DD-RSH-CAM's share of exact exchange falls from 100% at short range to 37% at long range, which is the inverse of the crystal's electronic permittivity, and is half way between at 0.4 Å.", "As the Fermi level rises through the gap, the defect's charge goes from +1 to 0. (+1/0) lies 6.11 eV above the valence-band top and 0.87 eV below the conduction-band bottom. No negative state was found to be stable in the gap (but no starting structure put a second electron into the first one's distortion).", "Counting from the valence-band top, the study from r²SCAN+rVV10's energies, in HSE06's gap of 4.6 eV, has (+1/0) at 4.02 eV. That puts (+1/0) 0.56 eV below HSE06's conduction-band bottom. That study's energy at a charge of 0 isn't plain r²SCAN's, whose self-interaction tends to spread a carrier. The trapped electron's energy is taken from its orbital, as calculated in the same structure without that carrier. Not all of that study's levels are settled.", "At a charge of +1, it has 6 Cl at 2.55 Å, where Cd had 6 Cl at 2.59 Å. At a charge of 0, with one unpaired electron and 55% of the atoms' spin on two Cd, it has 6 Cl at 2.54 to 2.59 Å, where Cd had 6 Cl at 2.59 Å.", "With self-interaction taken out, the study in r²SCAN traps an electron 0.56 eV from the conduction-band bottom, at a charge of 0. Methods can differ by half an eV or more on such a carrier, even on one structure.", "The 4f electrons of Tm are held in the core, so any band edge, level or trapping that they would bring is left out. At a charge of −1 the extra electrons spread widely from each of the search's usual starting structures that settled in PBEsol, whose conduction band lies too low. So three distorted starting structures were relaxed again at a k-point where that band lies 0.92 eV higher. None gave a settled structure with those electrons localised in the gap. A DX centre isn't ruled out.", "The remaining notes are on the crystal's structure and ground state.", "Learned potentials relaxed some other structures of this formula and put them higher, and DFT didn't calculate them, so one may still be lower."]}, "run_times": {"this_property": ["Our DFT code, r²SCAN DFPT permittivity and Born charges with their ground state (7 atoms, 75 k-points, further k-points of its own for the field's response): 25 s on 4 vCPUs (AMD EPYC).", "Our DFT code, RPA@r²SCAN dielectric matrix at one q-point with its ground state (7 atoms, 9 k-points, 899 empty bands, 150 eV screening cutoff): 28 s on 16 vCPUs (Intel Xeon).", "Our DFT code, DD-RSH-CAM single point (7 atoms, 32 k-points): 12 s on 16 vCPUs (AMD EPYC).", "Our DFT code, DD-RSH-CAM's screened stand-in single point with band energies (7 atoms, 32 k-points, bands at 2 k-points): 20 s on 16 vCPUs (AMD EPYC).", "Our DFT code, r²SCAN single point, 2 runs (7 atoms): 6 s (75 k-points) and 11 s (200 k-points) on 4 vCPUs (AMD EPYC).", "Our DFT code, r²SCAN single point with band energies, 2 runs (7 atoms, 75 k-points): 8 s (bands at 14 k-points) and 11 s (bands at 50 k-points) on 4 vCPUs (AMD EPYC).", "Our DFT code, HSE06 single point with band energies (7 atoms, 32 k-points, bands at 2 k-points): 21 s on 16 vCPUs (AMD EPYC).", "Our DFT code, r²SCAN single point with band energies (7 atoms, 147 k-points, bands at 4 k-points): 11 s on 4 vCPUs (AMD EPYC).", "Our DFT code, r²SCAN DFPT Γ-point phonons, permittivity and Born charges with their ground state (7 atoms, 75 k-points, further k-points of its own for the field's response): 26 s on 16 vCPUs (AMD EPYC).", "pydefect, finite-size charge corrections, 15 runs: 2 to 4 s each on 4 vCPUs (AMD EPYC), summing to 36 s.", "Its runs, timed or not, include those on the perfect crystal, and the semilocal search for the defect's structures."]}}